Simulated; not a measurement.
{"formula": "FeNpO4", "space_group": "P2_1/c", "property": "magnetic ground state among collinear orders", "method": {"name": "r²SCAN+U (U = 2.5 eV on Fe and 1 eV on Np)", "program": "dft", "known_error": "On oxides and halides with a U in our tests, it told rightly whether a magnet has a net moment or is an antiferromagnet in 158 of 184, missed measured ordered moments by 0.3 μB on average, and gave an order to 10 of 11 that really have none."}, "notes": ["The moments are spins alone, and a site's is that within a sphere whose radius is about 0.4 of its atom's shortest bond.", "A label such as O1 counts that element's sites, in the structure's order.", "The values with spin–orbit coupling rest on a further run, with no atom moved and the spins started along c. All the others leave it out. A small change in an actinide's spin doesn't show that the coupling matters little.", "The moments on neptunium are the spins alone, without the orbital moment, which opposes the spin and is usually as large or larger. The real moments on neptunium, and their order, may be quite different, or they may vanish.", "In our tests on oxides, the gap in r²SCAN with a U missed measured ones by 0.5 eV on average, and was about as often too wide as too narrow.", "With spin–orbit coupling a gap in r²SCAN+U is usually too narrow, so it needn't be nearer the real one than the gap without."], "caution": "Some of these results are doubtful; see the notes after them.", "values": {"magnetic_order": "antiferromagnetic", "kind_of_order_is_decided_in_this_method": true, "net_moment_μB_per_formula_unit": 0.0, "site_moments_μB": {"Fe": [3.46, -3.46], "Np": [1.1, -1.1], "O1": [0.06, -0.06], "O2": [0.03, -0.03]}, "with_spin_orbit": {"sizes_of_spin_moments_μB": {"Fe": 3.47, "Np": 1.01}}, "without_it_on_the_same_k_points": {"sizes_of_spin_moments_μB": {"Fe": 3.46, "Np": 1.1}}, "list_of_orders": [{"order": "the ground state's order (spins opposed in all of the Fe–Np pairs at 3.19 Å, none at 3.77 Å, all of the Np–Np pairs at 3.92 Å and all of the Fe–Np pairs at 4.95 Å)", "energy_meV_per_magnetic_atom": -21}, {"order": "spins opposed in half of the Fe–Np pairs at 3.19 Å, half at 3.77 Å, half of the Np–Np pairs at 3.92 Å and half of the Fe–Np pairs at 4.95 Å", "energy_meV_per_magnetic_atom": -12.3}, {"order": "spins opposed in all of the Fe–Np pairs at 3.19 Å, half at 3.77 Å, half of the Np–Np pairs at 3.92 Å and none of the Fe–Np pairs at 4.95 Å", "energy_meV_per_magnetic_atom": -10.9}, {"order": "parallel spins", "energy_meV_per_magnetic_atom": 0}, {"order": "Fe opposed to Np (spins opposed in all of the Fe–Np pairs at 3.19 Å, all at 3.77 Å, none of the Np–Np pairs at 3.92 Å and all of the Fe–Np pairs at 4.95 Å)", "energy_meV_per_magnetic_atom": 2.6}]}, "structure": {"cell": {"a": 5.692, "b": 4.952, "c": 6.073, "beta": 114.78}, "sites": [["Fe", "2a", 0, 0, 0], ["Np", "2d", 0.5, 0, 0.5], ["O", "4e", 0.173, 0.1954, 0.3709], ["O", "4e", 0.3424, 0.703, 0.6582]], "relaxed_in": "r²SCAN+U (U = 2.5 eV on Fe and 1 eV on Np)", "starting_structure": "a calculated one from the Alexandria database"}, "ground_state": {"method": "r²SCAN+U", "program": "dft", "energy_above_hull_meV_per_atom": 140}, "notes_on_the_results": {"notes": ["By their coarse meshes of k-points, the list's energies can be several meV off.", "Spins are opposed in all of the Fe–Np pairs at 3.17 Å and in none at 3.77 Å. The spins form alternating (001) layers, 2.8 Å apart.", "This is the lowest state found from 18 collinear starts. The list's distances and energies, per Fe or Np atom, are from rougher runs with fewer k-points, on the structure relaxed from parallel spins. With the two compared states relaxed and with the full k-points, this state lies 23 meV per Fe or Np atom below parallel spins. The list leaves out further states, from −10.7 up.", "The electrons with a U may settle in several states, and this is the lowest that a search found in this cell."]}}